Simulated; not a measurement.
{"formula": "BiGaAl2Se6", "space_group": "C2/c", "property": "band gap", "method": {"name": "HSE06, without phonons or spin–orbit coupling, but for the values that name the coupling", "program": "dft", "known_error": "In our tests on 56 compounds of Tl, Pb or Bi, HSE06 without spin–orbit coupling missed the measured gap by 0.5 eV on average, and was usually too wide."}, "notes": ["HSE06's band edges were sought on its k-mesh, at points where the ground state's bands lie at or near their edges, and where its own levels pointed to a narrower gap. So a place that symmetry doesn't fix is usually taken from those bands, and is only rough.", "The change that spin–orbit coupling makes to the gap is from HSE06 made self-consistent with it.", "In our tests on 16 gaps under 4 eV, HSE06 with the coupling was 0.2 eV narrower than measured on average, and it can be 1 eV narrower in an ionic crystal.", "Coordinates of k are in the reciprocal axes of the conventional cell."], "values": {"band_gap_eV": 2.54, "gap_type": "indirect", "valence_top_at": "near k = (0.99, 0, −0.08)", "conduction_bottom_at": "near k = (0.3, 0, −0.01)", "least_direct_gap_eV": 2.66, "least_direct_gap_at": "zone-boundary point k = (0, 1, 0)", "band_gap_with_spin_orbit_eV": 1.96, "gap_type_with_spin_orbit": "direct, or nearly so", "least_direct_gap_with_spin_orbit_eV": 1.96}, "structure": {"cell": {"a": 13.541, "b": 12.949, "c": 6.958, "beta": 112.06}, "sites": [["Bi", "4e", 0, 0.09, 0.25], ["Ga", "4e", 0, 0.8203, 0.25], ["Al", "8f", 0.0723, 0.413, 0.1248], ["Se", "8f", 0.1221, 0.4277, 0.5018], ["Se", "8f", 0.1274, 0.2503, 0.0683], ["Se", "8f", 0.129, 0.0663, 0.6891]], "relaxed_in": "r²SCAN+rVV10", "starting_structure": "a calculated one from the Alexandria database"}, "ground_state": {"method": "r²SCAN+rVV10", "program": "dft", "energy_above_hull_meV_per_atom": 60, "band_gap_eV": 2.14, "band_gap_with_spin_orbit_eV": 1.59, "magnetic_order": "none"}, "run_times": {"this_property": ["HSE06 single point with band energies (20 atoms, 18 k-points, bands at 8 k-points): 36 s on 32 vCPUs (AMD EPYC).", "HSE06 single point with band energies (20 atoms, 12 k-points, bands at 3 k-points): 27 s on 16 vCPUs (AMD EPYC).", "HSE06+SOC single point with band energies (20 atoms, 12 k-points, bands at 3 k-points): 2.5 min on 32 vCPUs (AMD EPYC).", "Together these used 1.8 vCPU-hours."]}}